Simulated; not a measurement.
{"formula": "SrCaAu4In2", "space_group": "R-3m", "property": "optical response and colour of a metal", "method": {"name": "r²SCAN", "program": "dft", "known_error": "In our tests on 21 metals, its reflectance near 633 nm missed the measured one by 4 percentage points in the median, but by 19 to 28 in copper, TiN and AuAl₂, and in an earlier test by 38 in VN."}, "notes": ["The spectrum is that of independent particles, without local fields or spin–orbit coupling. The free electrons' damping isn't calculated, but taken as 0.1 eV. The transitions between bands are smeared by 0.1 eV, and their lifetimes, which would smooth peaks and dips, are left out.", "A reflectance is a flat surface's at normal incidence, and the colour is that of its mirror reflection in daylight. They and ε are means over polarisations. The film is free-standing and has that mean ε, and the sunlight is AM1.5G. The sphere is far smaller than the wavelength, and a value for a range is a mean over photon energy. The dip is the lowest clear local minimum from 390 to 750 nm, and its place is only rough.", "r²SCAN puts the filled d bands of Au too high, so any transitions from them begin too low, in a true metal by some tenths of an eV.", "The lowest plasmon is taken as the first energy at which ε₁ rises through zero with an ε₂ under 2, or under 5 if that zero is sharp. The strongest peak of energy loss can lie far higher. Over 8 eV ε₁ often grazes zero, so the plasmon can be many eV wide, and another zero could have counted. Its energy hasn't been tested against measurement."], "caution": "The crystal's structure or ground state is in some doubt; see the notes after the results.", "structure": {"cell": {"a": 4.763, "c": 29.044}, "sites": [["Sr", "3a", 0, 0, 0], ["Ca", "3b", 0, 0, 0.5], ["Au", "6c", 0, 0, 0.1131], ["Au", "6c", 0, 0, 0.396], ["In", "6c", 0, 0, 0.2449]], "relaxed_in": "r²SCAN", "starting_structure": "a calculated one from the Alexandria database"}, "values": {"unscreened_plasma_energy_of_free_electrons_eV": 6.23, "least_unscreened_plasma_energy_over_polarisations_eV": 4.31, "polarisation_of_plasmon_and_onset": "across c", "lowest_plasmon_eV": 10.32, "interband_onset_eV": null, "reflectance_percent": {"450 nm": 55, "550 nm": 69, "633 nm": 72, "650 nm": 73}, "permittivity_at_633_nm": {"ε1": -12, "ε2": 7.7}, "dip_in_reflectance": {"wavelength_nm": 410, "reflectance_percent": 31}, "interband_ε2": {"0.5 eV": 67, "0.75 eV": 27, "1 eV": 16, "1.25 eV": 15, "1.5 eV": 13, "2 eV": 6.8, "3 eV": 5.1, "5 eV": 4.8}, "plasmonic_quality_−ε1/ε2_at_633_nm": 1.6, "colour_CIELAB": {"L*": 86, "a*": -3, "b*": 14, "C*": 14}, "sunlight_absorbed_by_an_opaque_piece_percent": 28, "daylight_through_a_10_nm_film_percent": 49, "width_of_hyperbolic_range_eV": 0.0, "absorption_of_a_small_sphere_in_water_um2_per_um3": {"400 to 700 nm": 35, "700 to 1350 nm": 4.4}, "mean_interband_ε2_from_800_to_2500_nm": 23}, "ground_state": {"method": "r²SCAN", "program": "dft", "energy_above_hull_meV_per_atom": 63, "magnetic_order": "none"}, "notes_on_the_results": {"notes": ["The free electrons' plasma energy is 6.23 eV (7.0 across c and 4.3 along c). The plasmon is given for light polarised across c, where the crystal conducts best. That polarisation's ε₁ first rises through zero at 3.03 eV, but with an ε₂ of 4.0 that is too damped to count as a plasmon. With such a loss a zero counts only if its width is under a fifth of its energy, and this one's width is 0.81 eV. The lowest zero that is sharp, or has little loss, is the plasmon at 10.32 eV.", "Up to 8 eV, the mean ε₂ of the transitions between bands has a local peak of 7.8 at 3.3 eV. For light polarised across c, the ε₂ of the transitions between bands is already over 1 at 0.3 eV, the lowest energy that is looked at, so no onset is given. A clear window, in which it stays under 1 just above the plasmon, is looked for only where the plasmon lies under 5 eV.", "At 633 nm, by axis, ε is −16 + 7.1i across c and −3.6 + 8.9i along c. Depending on the polarisation, it reflects 83% across c and 51% along c, a contrast of 32 points.", "Between 0.5 and 5 eV, a small sphere of it in water absorbs with its most prominent peak at 2.80 eV, where its cross-section for each volume is 89 μm² per μm³ and ε is −3.4 + 2.5i for the polarisation that absorbs most. The sphere's plasmon needs ε₁ near −3.5 and a small ε₂.", "From 4.00 eV to 7.66 eV, ε₁ is negative for one polarisation and positive for another, and that is the widest of several such stretches. But to count as hyperbolic it has to be larger in size than ε₂ in both, and no such range is 0.05 eV wide. Within that stretch it comes nearest at 7.28 eV, where ε is −0.79 + 2.4i across c and 0.90 + 3.6i along c.", "The remaining notes are on the crystal's structure and ground state.", "The crystal's relaxation moved far from the starting structure."]}, "run_times": {"this_property": ["r²SCAN single point with independent-particle optics (8 atoms, 392 k-points, 127 bands, k·p interpolation between the k-points): 68 s on 4 vCPUs (AMD EPYC)."]}}